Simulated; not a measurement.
{"formula": "Y2GaAl3", "space_group": "Pmm2", "property": "plasma frequency and Fermi velocity", "method": {"name": "r²SCAN", "program": "The DFT code and BoltzTraP2 26.3.1", "known_error": "In our tests on 28 metals, its plasma frequencies missed the measured ones by 13% in the median and were mostly too high, most of all in the magnets Fe and FeSn, at 1.7 and 2.6 times the measured."}, "notes": ["BoltzTraP2 interpolated the bands from 273 irreducible k-points. The sums over the Fermi surface are at 300 K, without spin–orbit coupling. The plasma frequency is Drude's, unscreened. All electrons are taken to have one mean free path λ, which isn't calculated. Correlations that make electrons heavier are left out."], "values": {"plasma_frequency_eV": 4.68, "rms_fermi_velocity_1e5_m_per_s": 6.87, "resistivity_times_mean_free_path_1e-16_ohm_m2": 16.2, "lowest_plasma_frequency_eV": 4.04, "highest_plasma_frequency_eV": 5.65, "resistivity_times_mean_free_path_along_best_axis_1e-16_ohm_m2": 11.7, "resistivity_times_mean_free_path_along_worst_axis_1e-16_ohm_m2": 20.4}, "structure": {"cell": {"a": 3.62, "b": 4.458, "c": 7.725}, "sites": [["Y", "1a", 0, 0, 0], ["Y", "1b", 0, 0.5, 0.4966], ["Ga", "1c", 0.5, 0, 0.3322], ["Al", "1c", 0.5, 0, 0.6628], ["Al", "1d", 0.5, 0.5, 0.1667], ["Al", "1d", 0.5, 0.5, 0.831]], "relaxed_in": "r²SCAN", "starting_structure": "a calculated one from the Alexandria database"}, "ground_state": {"method": "r²SCAN", "program": "dft", "energy_above_hull_meV_per_atom": 35, "magnetic_order": "none"}, "notes_on_the_results": {"notes": ["The plasma frequency is 5.65 eV along a, 4.16 along b and 4.04 along c, with a root mean square of 4.68. On their own k-mesh, these sums have 0.37 states per eV and atom at the Fermi level.", "The resistivity times λ is 11.7 × 10⁻¹⁶ Ω m² along a, 19.5 along b and 20.4 along c, with a harmonic mean of 16.2."]}, "run_times": {"this_property": ["r²SCAN single point with band energies (6 atoms, 360 k-points, bands at 117 k-points): 14 s on 4 vCPUs (AMD EPYC).", "r²SCAN single point with band energies, 2 runs (6 atoms, 360 k-points): 6 s (bands at 320 k-points) and 8 s (bands at 273 k-points) on 16 vCPUs (AMD EPYC).", "BoltzTraP2, band interpolation and Boltzmann transport, 2 runs (6 atoms, 5 bands): 9 s (117 irreducible k-points) and 9 s (273 irreducible k-points) on 4 vCPUs (AMD EPYC).", "Together these used 5.9 vCPU-minutes."]}}